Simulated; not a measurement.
{"material": "amorphous Mg₀.₆Y₀.₄O₁.₀₃N₀.₁₁ on GaN", "family": "amorphous insulators on GaN and silicon carbide", "design": {"channel": "GaN", "host": "Mg", "guest": "Y", "share": 0.4, "nitrogen": 0.1}, "what": "one periodic stack of amorphous Mg₀.₆Y₀.₄O₁.₀₃N₀.₁₁ and GaN(0001), with two interfaces", "formula": "Ga120Mg34Y23H18N127O67", "method": "Quenched from the melt with the learned potential PET-MAD, and partly relaxed in r²SCAN with the channel's inner planes held. The barriers use this stack's line-up, HSE06 edges for the channel, and dielectric-dependent PBE0 edges for the vibrating glass. The channel is two mirrored halves, whose backs are capped with hydrogen and face each other across a gap.", "check_against_measurements": {"summary": "Barriers for holes were compared with 18 photoemission values from three groups, mostly of simple oxides on GaN. A change of insulator within one group's values was 0.63 eV off, against 1.03 eV for predicting no change, but among the metal oxides alone it was hardly better than predicting no change. Barriers for electrons failed the same check (1.6 eV off, no better than no change), and oxynitrides, the interface's own dipole and the other properties are unchecked.", "properties": {"barrier for holes": {"bar": "missed, with an error in a change of 0.63 eV, where 0.5 was allowed and predicting no change gives 1.03", "least_change_taken_as_resolved": "0.65 eV"}}, "failed": {"barrier for electrons": "an error in a change of 1.63 eV, against a bar of 0.50 and 1.60 for predicting no change"}}, "known_limit": "Against 12 measured cases on GaN and SiC, ten of this method's conduction edges were within about 0.8 eV, as often high as low. MgO's was about 3 eV too low, and that of an oxide of Al and Ti 1.5 eV too high. So a change in the barrier for electrons between insulators was no better than predicting none.", "caveats": ["By our own rule, a cell is partly crystallised if its cations' strongest Bragg peak is over half a perfect crystal's. Glassy ones have 0.15 to 0.4 of it, and some lie between.", "The hybrid's gaps of these glasses can miss those of real films by about 2 eV either way. Silica's is 9.9 eV against a measured 8.9 (Afanas'ev and Stesmans, 2000), and MgO's barriers on GaN are 2.3 eV for holes and 0.1 for electrons, against a measured 1.2 and 2.8 (Supardan and colleagues, 2019)."], "why_null": "On GaN, this method put the conduction edge about 3 eV too low for MgO, and 1.5 eV too high for an oxide of Al and Ti, so it gives no barrier for electrons for insulators like those.", "against_photoemission": "This very pair wasn't compared. In the check's MgO on GaN, the insulator's conduction edge over the channel's valence edge is 2.91 eV below one group's measured value, and the barrier for holes is 1.12 eV above one group's measured value. Nitrogen moves the valence edge, and this design may miss by another amount.", "quench_ps": 13.8, "partly_crystallised": false, "strongest_bragg_peak_of_the_cations": 0.338, "barriers_ev": {"electrons": null, "holes": 0.681}, "r2scan_gap_at_one_k_point_ev": 1.875, "largest_force_left_ev_angstrom": 0.034, "structure_from_learned_potential": {"lattice_angstrom": [[9.567, 5.524, 0.0], [-9.567, 5.524, 0.0], [0.0, 0.0, 47.184]], "sites_fractional": [["Ga", 0.9988, 0.4998, 0.5936], ["Ga", 0.1652, 0.8365, 0.5944], ["Ga", 0.0023, 0.0015, 0.5939], ["Ga", 0.1615, 0.3325, 0.5929], ["Ga", 0.3319, 0.6669, 0.5986], ["Ga", 0.3313, 0.1717, 0.5949], ["Ga", 0.4993, 0.4997, 0.5951], ["Ga", 0.661, 0.8304, 0.5925], ["Ga", 0.4914, 0.998, 0.5935], ["Ga", 0.6625, 0.3356, 0.5953], ["Ga", 0.8333, 0.6694, 0.5947], ["Ga", 0.8284, 0.1679, 0.5922], ["N", 0.1668, 0.6683, 0.5818], ["N", 0.3289, 0.0036, 0.5806], ["N", 0.1651, 0.1681, 0.5801], ["N", 0.3324, 0.5017, 0.5818], ["N", 0.4947, 0.8323, 0.581], ["N", 0.4984, 0.3351, 0.5808], ["N", 0.6655, 0.6654, 0.5809], ["N", 0.8314, 0.9996, 0.5812], ["N", 0.6599, 0.167, 0.581], ["N", 0.8312, 0.501, 0.5815], ["N", 0.998, 0.8333, 0.5806], ["N", 0.9958, 0.3335, 0.5797], ["Ga", 0.1678, 0.6671, 0.5402], ["Ga", 0.3324, 0.0006, 0.5394], ["Ga", 0.1668, 0.1667, 0.5392], ["Ga", 0.3338, 0.5011, 0.5403], ["Ga", 0.4984, 0.8326, 0.5397], ["Ga", 0.4996, 0.3334, 0.5397], ["Ga", 0.6664, 0.6657, 0.5395], ["Ga", 0.8334, 0.9998, 0.5394], ["Ga", 0.6653, 0.167, 0.5395], ["Ga", 0.8331, 0.5, 0.5399], ["Ga", 0.9998, 0.833, 0.5394], ["Ga", 1.0, 0.3337, 0.5388], ["N", 0.0, 0.5, 0.526], ["N", 0.1667, 0.8333, 0.526], ["N", 0.0, 0.0, 0.526], ["N", 0.1667, 0.3333, 0.526], ["N", 0.3333, 0.6667, 0.526], ["N", 0.3333, 0.1667, 0.526], ["N", 0.5, 0.5, 0.526], ["N", 0.6667, 0.8333, 0.526], ["N", 0.5, 0.0, 0.526], ["N", 0.6667, 0.3333, 0.526], ["N", 0.8333, 0.6667, 0.526], ["N", 0.8333, 0.1667, 0.526], ["Ga", 0.0, 0.5, 0.4846], ["Ga", 0.1667, 0.8333, 0.4846], ["Ga", 0.0, 0.0, 0.4846], ["Ga", 0.1667, 0.3333, 0.4846], ["Ga", 0.3333, 0.6667, 0.4846], ["Ga", 0.3333, 0.1667, 0.4846], ["Ga", 0.5, 0.5, 0.4846], ["Ga", 0.6667, 0.8333, 0.4846], ["Ga", 0.5, 0.0, 0.4846], ["Ga", 0.6667, 0.3333, 0.4846], ["Ga", 0.8333, 0.6667, 0.4846], ["Ga", 0.8333, 0.1667, 0.4846], ["N", 0.1667, 0.6667, 0.471], ["N", 0.3333, 1.0, 0.471], ["N", 0.1667, 0.1667, 0.471], ["N", 0.3333, 0.5, 0.471], ["N", 0.5, 0.8333, 0.471], ["N", 0.5, 0.3333, 0.471], ["N", 0.6667, 0.6667, 0.471], ["N", 0.8333, 1.0, 0.471], ["N", 0.6667, 0.1667, 0.471], ["N", 0.8333, 0.5, 0.471], ["N", 0.0, 0.8333, 0.471], ["N", 1.0, 0.3333, 0.471], ["Ga", 0.1667, 0.6667, 0.4295], ["Ga", 0.3333, 1.0, 0.4295], ["Ga", 0.1667, 0.1667, 0.4295], ["Ga", 0.3333, 0.5, 0.4295], ["Ga", 0.5, 0.8333, 0.4295], ["Ga", 0.5, 0.3333, 0.4295], ["Ga", 0.6667, 0.6667, 0.4295], ["Ga", 0.8333, 1.0, 0.4295], ["Ga", 0.6667, 0.1667, 0.4295], ["Ga", 0.8333, 0.5, 0.4295], ["Ga", 0.0, 0.8333, 0.4295], ["Ga", 1.0, 0.3333, 0.4295], ["N", 0.0, 0.5, 0.4159], ["N", 0.1667, 0.8333, 0.4159], ["N", 0.0, 0.0, 0.4159], ["N", 0.1667, 0.3333, 0.4159], ["N", 0.3333, 0.6667, 0.4159], ["N", 0.3333, 0.1667, 0.4159], ["N", 0.5, 0.5, 0.4159], ["N", 0.6667, 0.8333, 0.4159], ["N", 0.5, 0.0, 0.4159], ["N", 0.6667, 0.3333, 0.4159], ["N", 0.8333, 0.6667, 0.4159], ["N", 0.8333, 0.1667, 0.4159], ["Ga", 0.0, 0.5, 0.3745], ["Ga", 0.1667, 0.8333, 0.3745], ["Ga", 0.0, 0.0, 0.3745], ["Ga", 0.1667, 0.3333, 0.3745], ["Ga", 0.3333, 0.6667, 0.3745], ["Ga", 0.3333, 0.1667, 0.3745], ["Ga", 0.5, 0.5, 0.3745], ["Ga", 0.6667, 0.8333, 0.3745], ["Ga", 0.5, 0.0, 0.3745], ["Ga", 0.6667, 0.3333, 0.3745], ["Ga", 0.8333, 0.6667, 0.3745], ["Ga", 0.8333, 0.1667, 0.3745], ["N", 0.1667, 0.6667, 0.3609], ["N", 0.3333, 1.0, 0.3609], ["N", 0.1667, 0.1667, 0.3609], ["N", 0.3333, 0.5, 0.3609], ["N", 0.5, 0.8333, 0.3609], ["N", 0.5, 0.3333, 0.3609], ["N", 0.6667, 0.6667, 0.3609], ["N", 0.8333, 1.0, 0.3609], ["N", 0.6667, 0.1667, 0.3609], ["N", 0.8333, 0.5, 0.3609], ["N", 0.0, 0.8333, 0.3609], ["N", 1.0, 0.3333, 0.3609], ["H", 0.3333, 1.0, 0.3393], ["H", 0.1667, 0.1667, 0.3393], ["H", 0.3333, 0.5, 0.3393], ["H", 0.5, 0.8333, 0.3393], ["H", 0.6667, 0.6667, 0.3393], ["H", 0.6667, 0.1667, 0.3393], ["H", 0.8333, 0.5, 0.3393], ["H", 0.0, 0.8333, 0.3393], ["H", 1.0, 0.3333, 0.3393], ["Ga", 1.0, 0.5036, 0.9983], ["Ga", 0.169, 0.8348, 0.9995], ["Ga", 0.0029, 0.0066, 0.0003], ["Ga", 0.1647, 0.3343, 0.9996], ["Ga", 0.3331, 0.6681, 0.9988], ["Ga", 0.3363, 0.17, 0.0004], ["Ga", 0.4971, 0.5013, 0.0017], ["Ga", 0.6688, 0.8383, 0.0008], ["Ga", 0.501, 0.0059, 0.9975], ["Ga", 0.6668, 0.3353, 0.9999], ["Ga", 0.8297, 0.6666, 0.9988], ["Ga", 0.8363, 0.1698, 0.0009], ["N", 0.1667, 0.6679, 0.0128], ["N", 0.3329, 0.0017, 0.0135], ["N", 0.1695, 0.1709, 0.0139], ["N", 0.3303, 0.5015, 0.0137], ["N", 0.4994, 0.8359, 0.0128], ["N", 0.5015, 0.3363, 0.0141], ["N", 0.6664, 0.669, 0.0137], ["N", 0.8355, 0.003, 0.0143], ["N", 0.6685, 0.1697, 0.0136], ["N", 0.8342, 0.5036, 0.0128], ["N", 0.9991, 0.8343, 0.0121], ["N", 0.0012, 0.3386, 0.0135], ["Ga", 0.1666, 0.6665, 0.0545], ["Ga", 0.3338, 1.0, 0.0546], ["Ga", 0.1675, 0.1675, 0.055], ["Ga", 0.3325, 0.5002, 0.0549], ["Ga", 0.4994, 0.8338, 0.0544], ["Ga", 0.5005, 0.3335, 0.0552], ["Ga", 0.6672, 0.6672, 0.0551], ["Ga", 0.8337, 0.0006, 0.0553], ["Ga", 0.6665, 0.1667, 0.0547], ["Ga", 0.8338, 0.5005, 0.0545], ["Ga", 0.0, 0.8333, 0.0543], ["Ga", 0.0004, 0.3343, 0.0548], ["N", 0.0, 0.5, 0.0686], ["N", 0.1667, 0.8333, 0.0686], ["N", 0.0, 0.0, 0.0686], ["N", 0.1667, 0.3333, 0.0686], ["N", 0.3333, 0.6667, 0.0686], ["N", 0.3333, 0.1667, 0.0686], ["N", 0.5, 0.5, 0.0686], ["N", 0.6667, 0.8333, 0.0686], ["N", 0.5, 0.0, 0.0686], ["N", 0.6667, 0.3333, 0.0686], ["N", 0.8333, 0.6667, 0.0686], ["N", 0.8333, 0.1667, 0.0686], ["Ga", 0.0, 0.5, 0.1101], ["Ga", 0.1667, 0.8333, 0.1101], ["Ga", 0.0, 0.0, 0.1101], ["Ga", 0.1667, 0.3333, 0.1101], ["Ga", 0.3333, 0.6667, 0.1101], ["Ga", 0.3333, 0.1667, 0.1101], ["Ga", 0.5, 0.5, 0.1101], ["Ga", 0.6667, 0.8333, 0.1101], ["Ga", 0.5, 0.0, 0.1101], ["Ga", 0.6667, 0.3333, 0.1101], ["Ga", 0.8333, 0.6667, 0.1101], ["Ga", 0.8333, 0.1667, 0.1101], ["N", 0.1667, 0.6667, 0.1237], ["N", 0.3333, 1.0, 0.1237], ["N", 0.1667, 0.1667, 0.1237], ["N", 0.3333, 0.5, 0.1237], ["N", 0.5, 0.8333, 0.1237], ["N", 0.5, 0.3333, 0.1237], ["N", 0.6667, 0.6667, 0.1237], ["N", 0.8333, 1.0, 0.1237], ["N", 0.6667, 0.1667, 0.1237], ["N", 0.8333, 0.5, 0.1237], ["N", 0.0, 0.8333, 0.1237], ["N", 1.0, 0.3333, 0.1237], ["Ga", 0.1667, 0.6667, 0.1651], ["Ga", 0.3333, 1.0, 0.1651], ["Ga", 0.1667, 0.1667, 0.1651], ["Ga", 0.3333, 0.5, 0.1651], ["Ga", 0.5, 0.8333, 0.1651], ["Ga", 0.5, 0.3333, 0.1651], ["Ga", 0.6667, 0.6667, 0.1651], ["Ga", 0.8333, 1.0, 0.1651], ["Ga", 0.6667, 0.1667, 0.1651], ["Ga", 0.8333, 0.5, 0.1651], ["Ga", 0.0, 0.8333, 0.1651], ["Ga", 1.0, 0.3333, 0.1651], ["N", 0.0, 0.5, 0.1787], ["N", 0.1667, 0.8333, 0.1787], ["N", 0.0, 0.0, 0.1787], ["N", 0.1667, 0.3333, 0.1787], ["N", 0.3333, 0.6667, 0.1787], ["N", 0.3333, 0.1667, 0.1787], ["N", 0.5, 0.5, 0.1787], ["N", 0.6667, 0.8333, 0.1787], ["N", 0.5, 0.0, 0.1787], ["N", 0.6667, 0.3333, 0.1787], ["N", 0.8333, 0.6667, 0.1787], ["N", 0.8333, 0.1667, 0.1787], ["Ga", 0.0, 0.5, 0.2202], ["Ga", 0.1667, 0.8333, 0.2202], ["Ga", 0.0, 0.0, 0.2202], ["Ga", 0.1667, 0.3333, 0.2202], ["Ga", 0.3333, 0.6667, 0.2202], ["Ga", 0.3333, 0.1667, 0.2202], ["Ga", 0.5, 0.5, 0.2202], ["Ga", 0.6667, 0.8333, 0.2202], ["Ga", 0.5, 0.0, 0.2202], ["Ga", 0.6667, 0.3333, 0.2202], ["Ga", 0.8333, 0.6667, 0.2202], ["Ga", 0.8333, 0.1667, 0.2202], ["N", 0.1667, 0.6667, 0.2337], ["N", 0.3333, 1.0, 0.2337], ["N", 0.1667, 0.1667, 0.2337], ["N", 0.3333, 0.5, 0.2337], ["N", 0.5, 0.8333, 0.2337], ["N", 0.5, 0.3333, 0.2337], ["N", 0.6667, 0.6667, 0.2337], ["N", 0.8333, 1.0, 0.2337], ["N", 0.6667, 0.1667, 0.2337], ["N", 0.8333, 0.5, 0.2337], ["N", 0.0, 0.8333, 0.2337], ["N", 1.0, 0.3333, 0.2337], ["H", 0.3333, 1.0, 0.2554], ["H", 0.1667, 0.1667, 0.2554], ["H", 0.3333, 0.5, 0.2554], ["H", 0.5, 0.8333, 0.2554], ["H", 0.6667, 0.6667, 0.2554], ["H", 0.6667, 0.1667, 0.2554], ["H", 0.8333, 0.5, 0.2554], ["H", 0.0, 0.8333, 0.2554], ["H", 1.0, 0.3333, 0.2554], ["N", 0.4098, 0.9476, 0.7502], ["O", 0.9979, 0.1726, 0.6802], ["Mg", 0.5004, 0.8408, 0.6513], ["O", 0.5615, 0.3125, 0.7584], ["Mg", 0.6316, 0.4818, 0.8658], ["Mg", 0.0431, 0.3854, 0.8731], ["Y", 0.5055, 0.8495, 0.9361], ["O", 0.8475, 0.1732, 0.9617], ["O", 0.2576, 0.649, 0.7876], ["O", 0.8221, 0.171, 0.6314], ["Mg", 0.8443, 0.1751, 0.7056], ["Mg", 0.0522, 0.9873, 0.8793], ["O", 0.6572, 0.3414, 0.6347], ["Mg", 0.9982, 0.3418, 0.9413], ["Y", 0.6347, 0.1513, 0.658], ["O", 0.2666, 0.1987, 0.796], ["Mg", 0.7167, 0.1575, 0.8857], ["Y", 0.8133, 0.4872, 0.9284], ["O", 0.5222, 0.123, 0.8782], ["Mg", 0.4998, 0.3521, 0.9437], ["O", 0.0005, 0.213, 0.7351], ["Y", 0.669, 0.6654, 0.661], ["Mg", 0.3222, 0.4812, 0.6473], ["N", 0.4792, 0.1628, 0.6882], ["Y", 0.895, 0.2649, 0.7686], ["Y", 0.6607, 0.3149, 0.7168], ["O", 0.7114, 0.1556, 0.7366], ["N", 0.6554, 0.9825, 0.6828], ["O", 0.6613, 0.337, 0.9605], ["Mg", 0.9487, 0.7865, 0.7645], ["Mg", 0.9859, 0.3205, 0.6506], ["O", 0.0102, 0.0245, 0.9613], ["Y", 0.0033, 0.0124, 0.7115], ["O", 0.881, 0.4498, 0.7451], ["Y", 0.2365, 0.8343, 0.7847], ["Y", 0.166, 0.6634, 0.9276], ["O", 0.0414, 0.5256, 0.846], ["Y", 0.7118, 0.8413, 0.8849], ["Mg", 0.32, 0.4851, 0.9414], ["O", 0.0251, 0.7948, 0.8018], ["Y", 0.0594, 0.6143, 0.7223], ["O", 0.1482, 0.3262, 0.6319], ["Mg", 0.9781, 0.6304, 0.8664], ["O", 0.9997, 0.4925, 0.6333], ["Mg", 0.4748, 0.3311, 0.6621], ["O", 0.6255, 0.9327, 0.853], ["O", 0.7587, 0.6284, 0.7697], ["O", 0.8334, 0.307, 0.9139], ["O", 0.3959, 0.0052, 0.8151], ["O", 0.1664, 0.8424, 0.6337], ["O", 0.4515, 0.342, 0.8507], ["O", 0.4887, 0.5018, 0.9625], ["O", 0.1715, 0.8332, 0.9597], ["O", 0.1603, 0.9995, 0.6827], ["O", 0.5018, 0.4979, 0.6349], ["Y", 0.3066, 0.0294, 0.7196], ["Mg", 0.753, 0.4524, 0.7746], ["Mg", 0.3152, 0.0181, 0.6525], ["O", 0.6116, 0.6473, 0.8557], ["Y", 0.8384, 0.5031, 0.66], ["O", 0.2209, 0.1607, 0.7374], ["Mg", 0.2089, 0.5589, 0.8262], ["O", 0.5346, 0.676, 0.9117], ["Mg", 0.0871, 0.1191, 0.7721], ["O", 0.7655, 0.3185, 0.7983], ["O", 0.343, 0.1797, 0.961], ["O", 0.6939, 0.0035, 0.9117], ["O", 0.5744, 0.7763, 0.741], ["O", 0.728, 0.0573, 0.786], ["O", 0.3301, 0.1821, 0.6341], ["Mg", 0.1736, 0.2378, 0.8282], ["O", 0.6998, 0.8163, 0.8049], ["O", 0.206, 0.1082, 0.8548], ["Mg", 0.3585, 0.1583, 0.827], ["O", 0.3704, 0.6882, 0.8486], ["N", 0.3308, 0.663, 0.6392], ["O", 0.1987, 0.397, 0.8489], ["O", 0.0134, 0.0026, 0.6329], ["Mg", 0.5657, 0.9495, 0.723], ["Y", 0.3814, 0.2078, 0.8878], ["Mg", 0.6873, 0.1787, 0.9452], ["O", 0.1076, 0.8133, 0.7421], ["Y", 0.6131, 0.5964, 0.7354], ["O", 0.3294, 0.6581, 0.959], ["N", 0.9883, 0.6791, 0.906], ["O", 0.6521, 0.8207, 0.632], ["Y", 0.4214, 0.9111, 0.8622], ["N", 0.5031, 0.0196, 0.9584], ["Y", 0.8213, 0.7313, 0.8224], ["Mg", 0.379, 0.2978, 0.7641], ["O", 0.8379, 0.6763, 0.6349], ["O", 0.8584, 0.2347, 0.8552], ["Y", 0.2171, 0.3614, 0.7171], ["Y", 0.5637, 0.1097, 0.7797], ["Y", 0.0006, 0.8434, 0.9366], ["O", 0.1642, 0.4754, 0.9081], ["Mg", 0.7281, 0.8954, 0.768], ["O", 0.8136, 0.6627, 0.9584], ["Mg", 0.5475, 0.7496, 0.8307], ["Mg", 0.3272, 0.0065, 0.9433], ["Y", 0.8219, 0.0539, 0.8271], ["O", 0.1971, 0.0334, 0.9138], ["O", 0.2207, 0.5609, 0.7223], ["O", 0.3453, 0.8329, 0.905], ["Y", 0.3781, 0.5165, 0.8775], ["O", 0.035, 0.6675, 0.6797], ["O", 0.3105, 0.3536, 0.6783], ["O", 0.3952, 0.471, 0.7484], ["O", 0.9962, 0.5044, 0.9586], ["Mg", 0.8374, 0.0097, 0.9421], ["O", 0.9027, 0.9318, 0.9093], ["O", 0.1565, 0.3294, 0.9601], ["Y", 0.828, 0.9971, 0.6533], ["O", 0.6109, 0.4205, 0.9062], ["N", 0.6624, 0.5102, 0.6941], ["O", 0.4692, 0.9874, 0.633], ["Mg", 0.1593, 0.6718, 0.6484], ["O", 0.8589, 0.8495, 0.6822], ["O", 0.332, 0.3453, 0.9141], ["O", 0.6814, 0.8425, 0.9614], ["O", 0.8316, 0.3233, 0.6834], ["O", 0.0124, 0.1968, 0.8008], ["O", 0.8915, 0.9167, 0.8508], ["Mg", 0.1653, 0.1779, 0.654], ["Mg", 0.186, 0.1802, 0.9417], ["Mg", 0.364, 0.6482, 0.7532], ["O", 0.8025, 0.5414, 0.8449], ["Mg", 0.8472, 0.3893, 0.8346], ["O", 0.9211, 0.9422, 0.7552], ["Mg", 0.6414, 0.6634, 0.9454], ["Mg", 0.0134, 0.8424, 0.6572]]}, "structure_after_r2scan": {"lattice_angstrom": [[9.567, 5.524, 0.0], [-9.567, 5.524, 0.0], [0.0, 0.0, 47.184]], "sites_fractional": [["Ga", 0.0009, 0.4979, 0.5938], ["Ga", 0.1678, 0.835, 0.5946], ["Ga", 0.0051, 0.0, 0.5943], ["Ga", 0.1639, 0.3309, 0.5932], ["Ga", 0.3351, 0.6655, 0.599], ["Ga", 0.3343, 0.1703, 0.595], ["Ga", 0.5025, 0.4984, 0.5953], ["Ga", 0.6643, 0.8292, 0.5929], ["Ga", 0.4945, 0.9967, 0.5937], ["Ga", 0.665, 0.3336, 0.5956], ["Ga", 0.8357, 0.6676, 0.595], ["Ga", 0.8312, 0.166, 0.5927], ["N", 0.1692, 0.6668, 0.5821], ["N", 0.3317, 0.0022, 0.5808], ["N", 0.1678, 0.1668, 0.5803], ["N", 0.335, 0.5001, 0.5821], ["N", 0.4978, 0.8312, 0.5813], ["N", 0.5012, 0.3337, 0.581], ["N", 0.6682, 0.6642, 0.5811], ["N", 0.8343, 0.9982, 0.5813], ["N", 0.663, 0.1657, 0.5813], ["N", 0.8334, 0.4995, 0.5817], ["N", 0.0003, 0.8317, 0.5809], ["N", 0.9983, 0.3319, 0.58], ["Ga", 0.168, 0.667, 0.5404], ["Ga", 0.3329, 0.0006, 0.5396], ["Ga", 0.1672, 0.1668, 0.5394], ["Ga", 0.3341, 0.5011, 0.5404], ["Ga", 0.4986, 0.8323, 0.5399], ["Ga", 0.5001, 0.3334, 0.5398], ["Ga", 0.6668, 0.6657, 0.5396], ["Ga", 0.8338, 0.9997, 0.5396], ["Ga", 0.6656, 0.1668, 0.5397], ["Ga", 0.8332, 0.4999, 0.54], ["Ga", 0.0001, 0.8329, 0.5396], ["Ga", 0.0002, 0.3335, 0.539], ["N", 0.0, 0.5, 0.526], ["N", 0.1667, 0.8333, 0.526], ["N", 0.0, 0.0, 0.526], ["N", 0.1667, 0.3333, 0.526], ["N", 0.3333, 0.6667, 0.526], ["N", 0.3333, 0.1667, 0.526], ["N", 0.5, 0.5, 0.526], ["N", 0.6667, 0.8333, 0.526], ["N", 0.5, 0.0, 0.526], ["N", 0.6667, 0.3333, 0.526], ["N", 0.8333, 0.6667, 0.526], ["N", 0.8333, 0.1667, 0.526], ["Ga", 0.0, 0.5, 0.4846], ["Ga", 0.1667, 0.8333, 0.4846], ["Ga", 0.0, 0.0, 0.4846], ["Ga", 0.1667, 0.3333, 0.4846], ["Ga", 0.3333, 0.6667, 0.4846], ["Ga", 0.3333, 0.1667, 0.4846], ["Ga", 0.5, 0.5, 0.4846], ["Ga", 0.6667, 0.8333, 0.4846], ["Ga", 0.5, 0.0, 0.4846], ["Ga", 0.6667, 0.3333, 0.4846], ["Ga", 0.8333, 0.6667, 0.4846], ["Ga", 0.8333, 0.1667, 0.4846], ["N", 0.1667, 0.6667, 0.471], ["N", 0.3333, 1.0, 0.471], ["N", 0.1667, 0.1667, 0.471], ["N", 0.3333, 0.5, 0.471], ["N", 0.5, 0.8333, 0.471], ["N", 0.5, 0.3333, 0.471], ["N", 0.6667, 0.6667, 0.471], ["N", 0.8333, 1.0, 0.471], ["N", 0.6667, 0.1667, 0.471], ["N", 0.8333, 0.5, 0.471], ["N", 0.0, 0.8333, 0.471], ["N", 1.0, 0.3333, 0.471], ["Ga", 0.1667, 0.6667, 0.4295], ["Ga", 0.3333, 1.0, 0.4295], ["Ga", 0.1667, 0.1667, 0.4295], ["Ga", 0.3333, 0.5, 0.4295], ["Ga", 0.5, 0.8333, 0.4295], ["Ga", 0.5, 0.3333, 0.4295], ["Ga", 0.6667, 0.6667, 0.4295], ["Ga", 0.8333, 1.0, 0.4295], ["Ga", 0.6667, 0.1667, 0.4295], ["Ga", 0.8333, 0.5, 0.4295], ["Ga", 0.0, 0.8333, 0.4295], ["Ga", 1.0, 0.3333, 0.4295], ["N", 0.0, 0.5, 0.4159], ["N", 0.1667, 0.8333, 0.4159], ["N", 0.0, 0.0, 0.4159], ["N", 0.1667, 0.3333, 0.4159], ["N", 0.3333, 0.6667, 0.4159], ["N", 0.3333, 0.1667, 0.4159], ["N", 0.5, 0.5, 0.4159], ["N", 0.6667, 0.8333, 0.4159], ["N", 0.5, 0.0, 0.4159], ["N", 0.6667, 0.3333, 0.4159], ["N", 0.8333, 0.6667, 0.4159], ["N", 0.8333, 0.1667, 0.4159], ["Ga", 0.0, 0.5, 0.3745], ["Ga", 0.1667, 0.8333, 0.3745], ["Ga", 0.0, 0.0, 0.3745], ["Ga", 0.1667, 0.3333, 0.3745], ["Ga", 0.3333, 0.6667, 0.3745], ["Ga", 0.3333, 0.1667, 0.3745], ["Ga", 0.5, 0.5, 0.3745], ["Ga", 0.6667, 0.8333, 0.3745], ["Ga", 0.5, 0.0, 0.3745], ["Ga", 0.6667, 0.3333, 0.3745], ["Ga", 0.8333, 0.6667, 0.3745], ["Ga", 0.8333, 0.1667, 0.3745], ["N", 0.1667, 0.6667, 0.3609], ["N", 0.3333, 1.0, 0.3609], ["N", 0.1667, 0.1667, 0.3609], ["N", 0.3333, 0.5, 0.3609], ["N", 0.5, 0.8333, 0.3609], ["N", 0.5, 0.3333, 0.3609], ["N", 0.6667, 0.6667, 0.3609], ["N", 0.8333, 1.0, 0.3609], ["N", 0.6667, 0.1667, 0.3609], ["N", 0.8333, 0.5, 0.3609], ["N", 0.0, 0.8333, 0.3609], ["N", 1.0, 0.3333, 0.3609], ["H", 0.3333, 1.0, 0.3393], ["H", 0.1667, 0.1667, 0.3393], ["H", 0.3333, 0.5, 0.3393], ["H", 0.5, 0.8333, 0.3393], ["H", 0.6667, 0.6667, 0.3393], ["H", 0.6667, 0.1667, 0.3393], ["H", 0.8333, 0.5, 0.3393], ["H", 0.0, 0.8333, 0.3393], ["H", 1.0, 0.3333, 0.3393], ["Ga", 0.9996, 0.5014, 0.9986], ["Ga", 0.1684, 0.8323, 0.9999], ["Ga", 0.0029, 0.0044, 0.0006], ["Ga", 0.1643, 0.3319, 0.9999], ["Ga", 0.3328, 0.6657, 0.9987], ["Ga", 0.336, 0.1684, 0.0009], ["Ga", 0.4963, 0.4991, 0.0019], ["Ga", 0.6684, 0.8364, 0.001], ["Ga", 0.5008, 0.0039, 0.9976], ["Ga", 0.6665, 0.3336, 0.0003], ["Ga", 0.8294, 0.6647, 0.9991], ["Ga", 0.8365, 0.1679, 0.0011], ["N", 0.1669, 0.6658, 0.0129], ["N", 0.3326, 0.9999, 0.0136], ["N", 0.1692, 0.169, 0.0141], ["N", 0.3299, 0.4997, 0.0137], ["N", 0.4989, 0.8337, 0.0127], ["N", 0.5014, 0.3348, 0.0143], ["N", 0.666, 0.6671, 0.0137], ["N", 0.8354, 0.0011, 0.0143], ["N", 0.6687, 0.1682, 0.0136], ["N", 0.834, 0.502, 0.013], ["N", 0.9988, 0.8321, 0.0123], ["N", 0.0012, 0.3369, 0.0136], ["Ga", 0.1668, 0.6663, 0.0545], ["Ga", 0.3337, 0.9999, 0.0547], ["Ga", 0.1673, 0.1674, 0.0551], ["Ga", 0.3323, 0.5002, 0.0549], ["Ga", 0.4993, 0.8336, 0.0543], ["Ga", 0.5003, 0.3333, 0.0553], ["Ga", 0.6671, 0.6669, 0.055], ["Ga", 0.8336, 0.0003, 0.0554], ["Ga", 0.6664, 0.1664, 0.0547], ["Ga", 0.8337, 0.5003, 0.0545], ["Ga", 0.9998, 0.833, 0.0544], ["Ga", 0.0004, 0.3343, 0.0548], ["N", 0.0, 0.5, 0.0686], ["N", 0.1667, 0.8333, 0.0686], ["N", 0.0, 0.0, 0.0686], ["N", 0.1667, 0.3333, 0.0686], ["N", 0.3333, 0.6667, 0.0686], ["N", 0.3333, 0.1667, 0.0686], ["N", 0.5, 0.5, 0.0686], ["N", 0.6667, 0.8333, 0.0686], ["N", 0.5, 0.0, 0.0686], ["N", 0.6667, 0.3333, 0.0686], ["N", 0.8333, 0.6667, 0.0686], ["N", 0.8333, 0.1667, 0.0686], ["Ga", 0.0, 0.5, 0.1101], ["Ga", 0.1667, 0.8333, 0.1101], ["Ga", 0.0, 0.0, 0.1101], ["Ga", 0.1667, 0.3333, 0.1101], ["Ga", 0.3333, 0.6667, 0.1101], ["Ga", 0.3333, 0.1667, 0.1101], ["Ga", 0.5, 0.5, 0.1101], ["Ga", 0.6667, 0.8333, 0.1101], ["Ga", 0.5, 0.0, 0.1101], ["Ga", 0.6667, 0.3333, 0.1101], ["Ga", 0.8333, 0.6667, 0.1101], ["Ga", 0.8333, 0.1667, 0.1101], ["N", 0.1667, 0.6667, 0.1237], ["N", 0.3333, 1.0, 0.1237], ["N", 0.1667, 0.1667, 0.1237], ["N", 0.3333, 0.5, 0.1237], ["N", 0.5, 0.8333, 0.1237], ["N", 0.5, 0.3333, 0.1237], ["N", 0.6667, 0.6667, 0.1237], ["N", 0.8333, 1.0, 0.1237], ["N", 0.6667, 0.1667, 0.1237], ["N", 0.8333, 0.5, 0.1237], ["N", 0.0, 0.8333, 0.1237], ["N", 1.0, 0.3333, 0.1237], ["Ga", 0.1667, 0.6667, 0.1651], ["Ga", 0.3333, 1.0, 0.1651], ["Ga", 0.1667, 0.1667, 0.1651], ["Ga", 0.3333, 0.5, 0.1651], ["Ga", 0.5, 0.8333, 0.1651], ["Ga", 0.5, 0.3333, 0.1651], ["Ga", 0.6667, 0.6667, 0.1651], ["Ga", 0.8333, 1.0, 0.1651], ["Ga", 0.6667, 0.1667, 0.1651], ["Ga", 0.8333, 0.5, 0.1651], ["Ga", 0.0, 0.8333, 0.1651], ["Ga", 1.0, 0.3333, 0.1651], ["N", 0.0, 0.5, 0.1787], ["N", 0.1667, 0.8333, 0.1787], ["N", 0.0, 0.0, 0.1787], ["N", 0.1667, 0.3333, 0.1787], ["N", 0.3333, 0.6667, 0.1787], ["N", 0.3333, 0.1667, 0.1787], ["N", 0.5, 0.5, 0.1787], ["N", 0.6667, 0.8333, 0.1787], ["N", 0.5, 0.0, 0.1787], ["N", 0.6667, 0.3333, 0.1787], ["N", 0.8333, 0.6667, 0.1787], ["N", 0.8333, 0.1667, 0.1787], ["Ga", 0.0, 0.5, 0.2202], ["Ga", 0.1667, 0.8333, 0.2202], ["Ga", 0.0, 0.0, 0.2202], ["Ga", 0.1667, 0.3333, 0.2202], ["Ga", 0.3333, 0.6667, 0.2202], ["Ga", 0.3333, 0.1667, 0.2202], ["Ga", 0.5, 0.5, 0.2202], ["Ga", 0.6667, 0.8333, 0.2202], ["Ga", 0.5, 0.0, 0.2202], ["Ga", 0.6667, 0.3333, 0.2202], ["Ga", 0.8333, 0.6667, 0.2202], ["Ga", 0.8333, 0.1667, 0.2202], ["N", 0.1667, 0.6667, 0.2337], ["N", 0.3333, 1.0, 0.2337], ["N", 0.1667, 0.1667, 0.2337], ["N", 0.3333, 0.5, 0.2337], ["N", 0.5, 0.8333, 0.2337], ["N", 0.5, 0.3333, 0.2337], ["N", 0.6667, 0.6667, 0.2337], ["N", 0.8333, 1.0, 0.2337], ["N", 0.6667, 0.1667, 0.2337], ["N", 0.8333, 0.5, 0.2337], ["N", 0.0, 0.8333, 0.2337], ["N", 1.0, 0.3333, 0.2337], ["H", 0.3333, 1.0, 0.2554], ["H", 0.1667, 0.1667, 0.2554], ["H", 0.3333, 0.5, 0.2554], ["H", 0.5, 0.8333, 0.2554], ["H", 0.6667, 0.6667, 0.2554], ["H", 0.6667, 0.1667, 0.2554], ["H", 0.8333, 0.5, 0.2554], ["H", 0.0, 0.8333, 0.2554], ["H", 1.0, 0.3333, 0.2554], ["N", 0.4194, 0.9469, 0.7505], ["O", 0.0049, 0.1692, 0.6809], ["Mg", 0.506, 0.8391, 0.6515], ["O", 0.5712, 0.3082, 0.7592], ["Mg", 0.6414, 0.4738, 0.8657], ["Mg", 0.0546, 0.3813, 0.8734], ["Y", 0.5059, 0.845, 0.9357], ["O", 0.8478, 0.1695, 0.962], ["O", 0.27, 0.646, 0.7884], ["O", 0.8275, 0.1677, 0.6319], ["Mg", 0.8544, 0.1745, 0.7064], ["Mg", 0.0585, 0.983, 0.8798], ["O", 0.6627, 0.338, 0.635], ["Mg", 0.9985, 0.3388, 0.9413], ["Y", 0.64, 0.1478, 0.6587], ["O", 0.2761, 0.1954, 0.7966], ["Mg", 0.7215, 0.1535, 0.8861], ["Y", 0.8136, 0.483, 0.929], ["O", 0.5266, 0.1171, 0.8773], ["Mg", 0.4989, 0.3489, 0.9439], ["O", 0.0112, 0.2089, 0.736], ["Y", 0.6735, 0.662, 0.6617], ["Mg", 0.327, 0.4777, 0.6475], ["N", 0.4863, 0.1606, 0.6886], ["Y", 0.9021, 0.2589, 0.7692], ["Y", 0.6673, 0.3101, 0.7174], ["O", 0.721, 0.1521, 0.7371], ["N", 0.6607, 0.9785, 0.6833], ["O", 0.6602, 0.3339, 0.961], ["Mg", 0.9595, 0.7828, 0.7652], ["Mg", 0.9904, 0.3181, 0.6511], ["O", 0.0111, 0.0194, 0.9616], ["Y", 0.0113, 0.0081, 0.7122], ["O", 0.8893, 0.4451, 0.7457], ["Y", 0.2471, 0.8301, 0.7849], ["Y", 0.1664, 0.6587, 0.9278], ["O", 0.0515, 0.5208, 0.8465], ["Y", 0.718, 0.837, 0.8852], ["Mg", 0.3165, 0.4788, 0.9408], ["O", 0.037, 0.7917, 0.8025], ["Y", 0.0661, 0.6083, 0.7226], ["O", 0.1524, 0.3233, 0.6323], ["Mg", 0.986, 0.6253, 0.8663], ["O", 0.0036, 0.4898, 0.6334], ["Mg", 0.4806, 0.3273, 0.6624], ["O", 0.6339, 0.9276, 0.853], ["O", 0.7688, 0.6249, 0.7705], ["O", 0.8288, 0.3013, 0.9148], ["O", 0.4042, 0.9991, 0.8154], ["O", 0.1712, 0.8399, 0.6339], ["O", 0.4552, 0.3406, 0.8517], ["O", 0.4871, 0.4981, 0.9627], ["O", 0.1712, 0.8291, 0.9601], ["O", 0.1673, 0.9966, 0.683], ["O", 0.5073, 0.4965, 0.635], ["Y", 0.3144, 0.0244, 0.7198], ["Mg", 0.763, 0.4483, 0.7754], ["Mg", 0.3204, 0.0158, 0.6527], ["O", 0.6228, 0.6417, 0.8557], ["Y", 0.8428, 0.4999, 0.6607], ["O", 0.2309, 0.1569, 0.738], ["Mg", 0.2199, 0.5547, 0.8269], ["O", 0.5391, 0.6716, 0.9116], ["Mg", 0.0958, 0.1161, 0.7725], ["O", 0.7751, 0.313, 0.7988], ["O", 0.3431, 0.1769, 0.9616], ["O", 0.6961, 0.9971, 0.9116], ["O", 0.5834, 0.7714, 0.7418], ["O", 0.7353, 0.0517, 0.7866], ["O", 0.335, 0.1793, 0.6342], ["Mg", 0.1825, 0.2334, 0.8287], ["O", 0.711, 0.8123, 0.8054], ["O", 0.2131, 0.101, 0.8552], ["Mg", 0.3651, 0.1507, 0.8275], ["O", 0.3817, 0.6821, 0.8491], ["N", 0.3358, 0.6605, 0.6398], ["O", 0.2088, 0.3925, 0.8496], ["O", 0.0185, 0.0005, 0.6332], ["Mg", 0.5745, 0.9454, 0.7237], ["Y", 0.3862, 0.201, 0.8884], ["Mg", 0.6873, 0.1758, 0.9458], ["O", 0.1163, 0.807, 0.7424], ["Y", 0.6251, 0.5947, 0.736], ["O", 0.3302, 0.6546, 0.9588], ["N", 0.9887, 0.6747, 0.906], ["O", 0.6579, 0.819, 0.6323], ["Y", 0.4278, 0.9036, 0.8621], ["N", 0.5033, 0.0149, 0.9584], ["Y", 0.8316, 0.7276, 0.823], ["Mg", 0.3891, 0.2934, 0.7647], ["O", 0.8421, 0.6732, 0.6353], ["O", 0.8676, 0.2295, 0.8561], ["Y", 0.2259, 0.3564, 0.7178], ["Y", 0.5727, 0.1063, 0.7803], ["Y", 0.0013, 0.839, 0.9369], ["O", 0.1555, 0.4646, 0.91], ["Mg", 0.7369, 0.8909, 0.7687], ["O", 0.8132, 0.6598, 0.9586], ["Mg", 0.5579, 0.7454, 0.8309], ["Mg", 0.3266, 0.0033, 0.9445], ["Y", 0.8308, 0.049, 0.8277], ["O", 0.2001, 0.0294, 0.9143], ["O", 0.2267, 0.5535, 0.7237], ["O", 0.3461, 0.8243, 0.9043], ["Y", 0.3961, 0.5082, 0.8767], ["O", 0.0415, 0.6633, 0.6802], ["O", 0.3171, 0.3517, 0.6785], ["O", 0.4068, 0.4671, 0.7488], ["O", 0.9958, 0.5009, 0.9591], ["Mg", 0.8385, 0.0062, 0.9425], ["O", 0.9084, 0.9322, 0.9096], ["O", 0.1566, 0.3242, 0.9605], ["Y", 0.8338, 0.9939, 0.6542], ["O", 0.6112, 0.4142, 0.9063], ["N", 0.672, 0.5071, 0.6942], ["O", 0.4748, 0.9859, 0.6332], ["Mg", 0.1631, 0.6688, 0.6484], ["O", 0.8646, 0.846, 0.6828], ["O", 0.3335, 0.3395, 0.9141], ["O", 0.6809, 0.8387, 0.9616], ["O", 0.8399, 0.3207, 0.6838], ["O", 0.0206, 0.192, 0.8014], ["O", 0.9003, 0.9129, 0.8513], ["Mg", 0.171, 0.1751, 0.6544], ["Mg", 0.1862, 0.1761, 0.9418], ["Mg", 0.3734, 0.6403, 0.7541], ["O", 0.8109, 0.5339, 0.8446], ["Mg", 0.8581, 0.3834, 0.835], ["O", 0.9299, 0.9372, 0.7557], ["Mg", 0.6403, 0.6592, 0.9459], ["Mg", 0.0189, 0.8397, 0.6575]]}, "definitions": "The barrier for holes is the channel's valence edge less the insulator's, and that for electrons is the insulator's conduction edge less the channel's. By our own rule, the glass's valence edge passes over one filled level for every 20 anions, which in oxides usually puts it 0.2 to 0.7 eV under the highest, and with nitrogen can put it further. Its conduction edge passes over up to as many empty levels that are spread over fewer than ten atoms.", "run_times": ["r²SCAN and HSE06 on the channel's crystal (4 atoms): 11 s on 16 vCPUs (Intel Xeon).", "melt, quench and vibrations of the glass with PET-MAD, 6 runs (118 atoms): 2,287 to 2,419 s each on 4 vCPUs (AMD EPYC).", "r²SCAN relaxation of the glass in the DFT code, 6 runs (118 atoms): 241 to 611 s each on 16 vCPUs (Intel Xeon).", "levels of the glass in the DFT code, once with HSE06 and twice with dielectric-dependent PBE0, 6 runs (118 atoms): 428 to 730 s each on 16 vCPUs (Intel Xeon).", "melt and quench of the insulator on the channel with PET-MAD, 10 runs (299 atoms): 1,150 to 1,683 s each on 16 vCPUs (AMD EPYC).", "r²SCAN relaxation of the stack in the DFT code, 10 runs (389 atoms): 443 to 1,243 s each on 16 vCPUs (Intel Xeon)."]}